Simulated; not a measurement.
{"formula": "Rh3Sb", "space_group": "P6_3/mmc", "property": "orbital make-up of the electronic states", "method": {"name": "r²SCAN, with Löwdin's projections of the states", "program": "our DFT code", "known_error": "In our tests on 61 crystals, our DFT code and VASP agreed within 0.05 eV on a centre and 1 point on a share nine times in ten, but another choice of orbitals often changes a share by 10 to 60% of itself, and typically moves a centre by 0.1 eV, or by 0.3 for an early metal's d and 0.7 for a metal's p."}, "notes": ["Our DFT code projects the states on free atoms' orbitals, made orthogonal by Löwdin's method, and our own script averages over energy, so counts and shares are approximate.", "A shell's centre is the mean energy of the middle 80% of its filled states, over all its element's atoms, and its marks are the means around their 10% and 90% points. Its count includes its share of the bonds, so a formally empty shell has one too.", "Energies are from the Fermi level, and states are counted down to −12 eV, or −17 for Sb 5s and Sb 5p. A shell may have gaps between its marks, so its centre is a mean and needn't be a level. Weight in a distant band can pull a mark far out, and the centre too.", "Densities of states are of both spins, and are converged to about 5%, except beside narrow peaks and in dips. Those at the Fermi level are averaged over about 0.1 eV, so beside a steep edge they take in its tail.", "The rest of the states lies in shells that aren't named, such as most elements' outer s, or in no orbital, as between the atoms. Most metals' empty p shells aren't projected on, so their neighbours' counts and shares take in part of that weight.", "These states are calculated without spin–orbit coupling, which would split Sb 5p."], "caution": "The crystal's structure or ground state is in some doubt; see the notes after the results.", "structure": {"cell": {"a": 5.609, "c": 4.448}, "sites": [["Rh", "6h", 0.8364, 0.6728, 0.25], ["Sb", "2c", "1/3", "2/3", 0.25]], "relaxed_in": "r²SCAN", "starting_structure": "a calculated one from the Alexandria database"}, "values": {"filled_shells": {"Rh 4d": {"electrons_per_atom": 8.3, "centre_eV": -2.77, "lower_mark_eV": -5.3, "upper_mark_eV": -0.8}, "Sb 5s": {"electrons_per_atom": 1.5, "centre_eV": -10.74, "lower_mark_eV": -11.9, "upper_mark_eV": -3.8}, "Sb 5p": {"electrons_per_atom": 3.1, "centre_eV": -5.21, "lower_mark_eV": -6.8, "upper_mark_eV": -2.1}}, "states_at_the_fermi_level_per_eV_per_atom": 0.71, "mean_states_per_eV_per_atom_in_ranges_from_the_fermi_level": {"−1.5 to 0 eV": 1.28, "−0.3 to 0 eV": 0.74, "0 to 0.3 eV": 0.78, "0 to 1.5 eV": 0.69}, "shares_at_the_fermi_level_percent": {"Rh 4d": 89, "Sb 5p": 5, "Sb 5s": 1, "the rest": 5}, "states_at_the_fermi_level_per_eV_per_atom_of_its_element": {"Rh 4d": 0.84, "Sb 5s": 0.032, "Sb 5p": 0.15}}, "ground_state": {"method": "r²SCAN", "program": "our DFT code", "energy_above_hull_meV_per_atom": 61, "magnetic_order": "none"}, "notes_on_the_results": {"notes": ["Within 1.5 eV of the Fermi level the density of states, per eV and atom and averaged over about 0.1 eV, is highest (2.32) at −0.95 eV. It stays above half of that from −1.88 to −0.78 eV, which reaches beyond those 1.5 eV. Within 1.5 eV of the Fermi level it is lowest (0.39) at +0.80 eV.", "The remaining notes are on the crystal's structure and ground state.", "Another structure of this formula, one from the Materials Project in space group Pm-3m, lies 52 meV per atom below the crystal."]}, "run_times": {"this_property": ["Our DFT code, r²SCAN single point with density of states (8 atoms, 392 k-points, 2,940-point k-mesh for the density of states): 73 s on 4 vCPUs (Intel Xeon)."]}}